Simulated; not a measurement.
{"formula": "Co5Ir", "space_group": "Pmmn", "property": "electric field gradients and quadrupole couplings", "method": {"name": "r²SCAN", "program": "dft", "known_error": "These runs use the DFT code's usual PAW data, as the ground state did."}, "notes": ["The gradients are for atoms at rest. Vzz is the tensor's principal value of largest size. A coupling is the size of eQVzz/h, for the isotope's tabulated quadrupole moment Q (Stone, IAEA, INDC(NDS)-0833, 2021). A site's number counts its element's sites in the structure's order.", "Spin–orbit coupling is left out, which can move the gradients at and beside Ir. In our tests it moved some heavy elements' by next to nothing, and Bi's in Bi₂Se₃ by over half.", "The gradients are those of the magnetic state, whose order, uneven filling of the orbitals or slight distortion can give a site a gradient or an asymmetry that the structure's symmetry forbids. Where it makes a site's atoms differ, the largest is given. An NQR line leaves out the hyperfine field of that order, which would split it.", "The remaining notes are on the crystal's structure and ground state.", "The magnetic orders were compared without spin–orbit coupling, which is strong on Ir, and can change which is lowest.", "r²SCAN can give a metal moments that are too large, or that the real one lacks, and can choose the wrong order."], "caution": "Some of these results are doubtful; see the notes after them.", "structure": {"origin_choice": 2, "cell": {"a": 3.587, "b": 7.627, "c": 5.1}, "sites": [["Co", "2a", 0.25, 0.25, 0.124], ["Co", "4e", 0.25, 0.5814, 0.1189], ["Co", "4e", 0.25, 0.5834, 0.6339], ["Ir", "2a", 0.25, 0.25, 0.6234]], "relaxed_in": "r²SCAN", "starting_structure": "a calculated one from the Alexandria database"}, "values": {"sites": {"Co1": {"Vzz_1e21_V_per_m2": -1.93, "asymmetry": 0.92, "isotope": "59Co", "quadrupole_coupling_size_MHz": 19.6, "highest_NQR_line_MHz": 3.81}, "Co2": {"Vzz_1e21_V_per_m2": 0.28, "asymmetry": 0.3, "isotope": "59Co", "quadrupole_coupling_size_MHz": 2.81, "highest_NQR_line_MHz": 0.598}, "Co3": {"Vzz_1e21_V_per_m2": -1.05, "asymmetry": 0.73, "isotope": "59Co", "quadrupole_coupling_size_MHz": 10.6, "highest_NQR_line_MHz": 2.15}, "Ir": {"Vzz_1e21_V_per_m2": -2.68, "asymmetry": 0.67, "Vzz_axis": "along c (towards a neighbouring Co)", "isotope": "191Ir", "quadrupole_coupling_size_MHz": 52.8, "highest_NQR_line_MHz": 28.3}}}, "ground_state": {"method": "r²SCAN", "program": "dft", "energy_above_hull_meV_per_atom": null, "magnetic_order": "ferromagnetic"}, "notes_on_the_results": {"notes": ["By Löwdin's projections in the DFT code, Ir's d orbitals hold 8.16 electrons, and dxy + dx²−y² − (dxz + dyz)/2 − dz² is +0.01, with z along the axis of Vzz. These counts move charge from anions to cations, so they compare only between sites with like neighbours, and to about 0.03 electron. A positive imbalance makes Vzz more positive, but uneven p orbitals, which aren't counted, often outweigh it.", "The gradient at Ir is less sure than the known error says.", "At Co1, Co2 and Co3, a coarser mesh of k-points may change the gradient by up to a quarter, or by 0.04 × 10²¹ V/m² where it is small.", "Where the asymmetry is near 1, Vzz's sign and axis say little.", "The remaining notes are on the crystal's structure and ground state.", "We don't give the energy above the hull, which is in doubt."]}, "run_times": {"this_property": ["r²SCAN single point with electric field gradients (12 atoms, 1,296 k-points, spin-polarised): 2.5 min on 16 vCPUs (Intel Xeon).", "r²SCAN single point with electric field gradients on a coarser k-mesh as a check (12 atoms, 630 k-points, spin-polarised): 82 s on 4 vCPUs (Intel Xeon).", "r²SCAN single point (12 atoms, 630 k-points, spin-polarised): 48 s on 16 vCPUs (AMD EPYC).", "Together these used 59 vCPU-minutes."]}}